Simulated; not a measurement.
{"property": "binding energies and charge levels of a defect pair", "host": "monoclinic HfO₂", "formula": "HfO2", "space_group": "P2_1/c", "defect": "Y on a site of Hf next to an interstitial F", "symbol": "Y_Hf–F_i", "method": "The defects' values and the gaps are calculated by DFT, and not measured. The main ones are the hybrid HSE06's, with PBE0's and r²SCAN's beside them where those were obtained. The program is the DFT code, a plane-wave PAW code, at 420 eV, with one mean-value k-point in each supercell. In every functional the cell is held at r²SCAN's lattice, and the host's sites and the distances between them are r²SCAN's. At each charge r²SCAN relaxed many starts in the small cell (sites, bonds made or broken, spins and random moves), and the best of those in the main cell. HSE06 then relaxed the best few at the charges that might be stable, with further starts where a carrier might settle on one atom. PBE0, whose gap is wider, relaxed HSE06's lowest states again. Charged cells have Kumagai and Oba's correction (Phys. Rev. B 89, 195205), by our own code, with the static permittivity. Band edges are the perfect crystal's in the same functional, a hybrid's from a coarse mesh plus r²SCAN's change to a fine one, and they aren't shifted to the measured gap. As a check of the size, r²SCAN's lowest structures were relaxed again in the large cell. There is no spin–orbit coupling, dispersion term or vibrational energy. Each run's spin is collinear and fixed. Open shells with no net spin were tried only on dangling bonds in a covalent crystal, or where some moments had turned over by themselves. Holes on separate anions were mostly tried only with parallel spins, so their net spin is undecided.", "known_error": "Against 60 measured levels of pairs, most of them in Si and none a deep one in an oxide, this method's HSE06 missed by 0.09 eV on average and by at most 0.42, so close levels or spins may be in the wrong order, and 14 of the 60 came out metastable or at or beyond a band's edge. Against 18 measured binding energies HSE06 missed by 0.21 eV on average and by at most 0.74, nearly always binding too strongly. Other functionals' values weren't checked against measurements. Levels in wide-gap oxides and nitrides are probably less sure, since they move with the share of exact exchange. The large cell moved about 95% of r²SCAN's levels and bindings by 0.09 eV or less, though it tends to move a layered host's further. Searching 61 defects again, with three times the random moves, found a lower state in HSE06 for 5 of them, by 0.2 to 0.5 eV, and at 7 of 183 stable charges.", "definitions": "The two parts are nearest neighbours of their kinds of site, and an interstitial lies beside its partner or on an atom beside it. A binding energy is the separate parts' energy less the pair's, so it's positive where they attract. At a fixed charge the parts share it in the cheapest way that their counted states allow, which may leave a hole (h⁺) or an electron (e⁻) to the crystal. At a given Fermi level each has its own stable charge, and electrons come and go at that level. A neutral defect is the lowest of its neutral state and its charged ones with their carriers given to the crystal, at the band's edge or self-trapped. Each charge has the lowest sites, shape and spin that were found for it, so a level may join states on unlike sites. Levels are thermodynamic. Stable charges, structures and unlabelled values are HSE06's. A level at or just beyond an edge is of a localised state, and may lie inside the real gap, above all where HSE06's is too narrow. Another functional's values are for the same charges, from its own valence band, and may lie outside its own gap. They're left out where no such state was obtained in it, or its lowest isn't counted. A state isn't counted if a carrier has over 30% of its weight spread on the far half of the atoms, so shallow, hydrogen-like levels are missing, and such a donor or acceptor shows as charged across the gap. Nor is one in which the host breaks down at an extreme charge, by joining its anions with more holes than the parts bring or by further atoms leaving their sites, though most that have a milder charge's shape do count, as do most pairs with v_O at +2. Such states weren't searched in full. A state's energy is its cell's less the perfect cell's, with its electrons exchanged at the valence band's top and no reservoir for its atoms. Its nearest atoms are in Å from its middle. An atom's moment is the spin in its share of the cell, which can be a neighbour's dangling bond's. A small v is a vacancy.", "notes_with_values_in_HSE06_unless_they_name_another_method": ["Some of these results are doubtful; see the notes after them."], "band_gap_eV": {"HSE06": 5.69, "PBE0": 6.45, "r2SCAN": 4.59}, "binding_energies": {"at_fixed_charge": [{"reaction": "Y_Hf(0) + F_i(+1) → Y_Hf–F_i(+1)", "doubt": "Undecided, since in HSE06 it would move by -0.6 eV with the rearranged states that aren't counted.", "binding_eV": {"HSE06": 0.88}}, {"reaction": "Y_Hf(-1) + F_i(+1) → Y_Hf–F_i(0)", "doubt": "Undecided, since in HSE06 it would move by -0.3 eV with the rearranged states that aren't counted.", "binding_eV": {"HSE06": 0.84, "PBE0": 0.82}}, {"reaction": "Y_Hf(-1) + F_i(0) → Y_Hf–F_i(-1)", "binding_eV": {"HSE06": 0.58, "PBE0": 0.58, "r2SCAN": 0.58, "r2SCAN_in_the_large_cell": 0.58}}, {"reaction": "Y_Hf(-1) + F_i(-1) → Y_Hf–F_i(-2)", "binding_eV": {"HSE06": 0.24, "PBE0": 0.24, "r2SCAN": 0.26, "r2SCAN_in_the_large_cell": 0.26}}], "by_fermi_level_in_HSE06": [{"fermi_level": "the host's own trapped hole's", "reaction": "Y_Hf(+1) + F_i(+1) + e⁻ → Y_Hf–F_i(+1)", "doubt": "Undecided, since in HSE06 it would move by +0.3 eV with the rearranged states that aren't counted.", "binding_eV": {"HSE06": 0.74}}, {"fermi_level": "mid-gap", "reaction": "Y_Hf(-1) + F_i(-1) → Y_Hf–F_i(-2)", "binding_eV": {"HSE06": 0.24}}, {"fermi_level": "the conduction band's bottom", "reaction": "Y_Hf(-1) + F_i(-1) → Y_Hf–F_i(-2)", "binding_eV": {"HSE06": 0.24}}], "between_neutral_defects_in_HSE06": {"binding_eV": {"HSE06": 0.89}, "with_their_carriers_in_the_crystal": []}}, "stable_charges_in_HSE06": [1, 0, -1, -2], "charge_transition_levels": [{"transition": "(+1/0)", "above_valence_band_eV": {"HSE06": 0.51}, "below_conduction_band_in_HSE06_eV": 5.17}, {"transition": "(0/-1)", "above_valence_band_eV": {"HSE06": 0.78, "PBE0": 1.15}, "below_conduction_band_in_HSE06_eV": 4.91}, {"transition": "(-1/-2)", "above_valence_band_eV": {"HSE06": 1.61, "PBE0": 2.0, "r2SCAN": 0.93, "r2SCAN_in_the_large_cell": 0.94}, "below_conduction_band_in_HSE06_eV": 4.07}], "parts_alone": {"Y_Hf": {"stable_charges_in_HSE06": [1, 0, -1], "charge_transition_levels": [{"transition": "(+1/0)", "above_valence_band_eV": {"HSE06": 0.25, "PBE0": 0.63}, "below_conduction_band_in_HSE06_eV": 5.44}, {"transition": "(0/-1)", "above_valence_band_eV": {"HSE06": 0.47, "PBE0": 0.85}, "below_conduction_band_in_HSE06_eV": 5.22}]}, "F_i": {"stable_charges_in_HSE06": [1, 0, -1], "charge_transition_levels": [{"transition": "(+1/0)", "above_valence_band_eV": {"HSE06": 0.52, "PBE0": 0.9, "r2SCAN": -0.06, "r2SCAN_in_the_large_cell": -0.06}, "below_conduction_band_in_HSE06_eV": 5.17}, {"transition": "(0/-1)", "above_valence_band_eV": {"HSE06": 1.28, "PBE0": 1.66, "r2SCAN": 0.61, "r2SCAN_in_the_large_cell": 0.62}, "below_conduction_band_in_HSE06_eV": 4.41}]}}, "states": [{"method": "HSE06", "charge": 1, "stable_for_fermi_levels_eV": [0.0, 0.51], "net_spin_μB": 1, "structure": "One O lies between the sites, with 1 O at 1.42 Å, 2 Hf at 2.12 to 2.26 Å and 1 Y at 2.90 Å. One F lies 0.87 Å from a 4-fold site of O, with 2 Hf at 2.07 to 2.17 Å, 5 O at 2.17 to 2.56 Å and 1 Y at 2.24 Å. One Y lies on a 7-fold site of Hf, with 7 O at 2.12 to 2.90 Å and 1 F at 2.24 Å. Its largest moments, in μB, are 0.81 on O.", "energy_eV": {"HSE06": 11067.471}, "of_which_Kumagai_Oba_correction_eV": 0.063, "nearest_atoms": ["O 1.49 -0.32 0.20", "F -0.55 -0.26 0.92", "Y -0.93 0.58 -1.12", "O 2.79 -0.76 -0.14", "Hf -1.57 -1.87 1.71", "O -2.83 1.50 -1.34", "Hf 1.22 -2.23 -0.69", "Hf 0.92 0.90 2.02", "O 0.23 2.06 -2.30", "O -1.75 -0.21 -3.05", "O -0.19 2.07 0.40", "O 0.63 -0.77 -2.13", "O -2.18 -1.29 -0.40", "O -0.29 -0.73 3.25", "O 2.56 -0.28 2.42", "O -2.69 -0.32 2.35", "O 2.53 1.63 -1.40", "O 2.03 -2.81 1.22", "O -0.34 -3.13 0.38", "O 2.10 2.36 1.28"], "next_state_found": {"method": "HSE06", "higher_by_eV": {"HSE06": 0.44}, "net_spin_μB": 3, "structure": "One Y lies on a 7-fold site of Hf, with 7 O at 2.17 to 2.37 Å and 1 F at 2.45 Å. One F lies between the sites, with 7 O at 2.23 to 2.82 Å, 2 Hf at 2.33 to 2.42 Å and 1 Y at 2.45 Å. Those two atoms are 2.45 Å apart. Its largest moments, in μB, are 0.82 on O, 0.81 on O, 0.67 on O, 0.27 on O and 0.19 on F."}}, {"method": "HSE06", "charge": 0, "stable_for_fermi_levels_eV": [0.51, 0.78], "net_spin_μB": 0, "structure": "One O lies between the sites, with 1 O at 1.42 Å, 2 Hf at 2.12 to 2.30 Å and 1 Y at 2.95 Å. One F lies 0.81 Å from a 4-fold site of O, with 2 Hf at 2.05 to 2.11 Å, 5 O at 2.14 to 2.63 Å and 1 Y at 2.23 Å. One Y lies on a 7-fold site of Hf, with 7 O at 2.12 to 2.95 Å and 1 F at 2.23 Å.", "energy_eV": {"HSE06": 11067.986}, "of_which_Kumagai_Oba_correction_eV": 0, "nearest_atoms": ["O 1.51 -0.31 0.16", "F -0.48 -0.23 0.93", "Y -1.03 0.53 -1.09", "O 2.81 -0.77 -0.19", "Hf -1.62 -1.79 1.62", "Hf 0.93 0.93 2.00", "O -2.82 1.61 -1.42", "Hf 1.19 -2.21 -0.72", "O -2.19 -1.21 -0.33", "O -1.78 -0.20 -3.08", "O -0.22 2.09 0.38", "O 0.20 2.07 -2.31", "O 0.60 -0.75 -2.15", "O -0.30 -0.69 3.25", "O 2.56 -0.26 2.39", "O -2.70 -0.27 2.36", "O 2.51 1.65 -1.43", "O 2.02 -2.79 1.19", "O 2.08 2.39 1.25", "O -0.33 -3.16 0.34"], "next_state_found": {"method": "HSE06", "higher_by_eV": {"HSE06": 0.08}, "net_spin_μB": 0, "structure": "One O lies between the sites, with 1 O at 1.42 Å, 2 Hf at 2.12 to 2.31 Å and 1 Y at 3.01 Å. One F lies 0.77 Å from a 4-fold site of O, with 3 Hf at 2.07 to 2.19 Å and 5 O at 2.12 to 2.67 Å. One Y lies on a 7-fold site of Hf, with 8 O at 2.15 to 3.01 Å."}}, {"method": "HSE06", "charge": -1, "stable_for_fermi_levels_eV": [0.78, 1.61], "net_spin_μB": 1, "structure": "One O lies between the sites, with 5 O at 2.06 to 2.65 Å, 2 Hf at 2.15 to 2.16 Å, 1 F at 2.34 Å and 1 Y at 2.42 Å. One Y lies on a 7-fold site of Hf, with 7 O at 2.16 to 2.42 Å and 1 F at 2.32 Å. One F lies 0.89 Å from a 3-fold site of O, with 2 Hf at 2.15 to 2.24 Å, 1 Y at 2.32 Å and 6 O at 2.32 to 2.71 Å. Its largest moments, in μB, are 0.61 on O and 0.37 on O.", "energy_eV": {"HSE06": 11068.766}, "of_which_Kumagai_Oba_correction_eV": 0.095, "nearest_atoms": ["O -0.91 0.14 1.03", "Y 1.14 0.76 -0.08", "F -0.23 -0.90 -0.95", "O -1.05 -1.37 2.43", "Hf -2.04 0.44 2.84", "Hf -1.68 -1.77 0.38", "O 0.09 2.54 0.57", "O 1.94 -0.75 1.35", "Hf -1.25 0.41 -2.46", "O 0.40 1.49 -2.08", "O 0.01 -0.99 -3.26", "O 2.39 1.90 1.54", "O 2.83 1.98 -1.18", "O 2.40 -0.77 -1.39", "O -2.71 -0.67 -1.33", "O 0.05 -2.86 0.65", "O -3.33 -0.67 1.27", "O -2.80 1.92 1.48", "O -0.36 1.54 3.22", "Hf 1.64 -2.16 -2.79"], "next_state_found": {"method": "HSE06", "higher_by_eV": {"HSE06": 0.11}, "net_spin_μB": 1, "structure": "One Y lies on a 7-fold site of Hf, with 7 O at 2.19 to 2.38 Å and 1 F at 2.39 Å. One F lies between the sites, with 2 Hf at 2.19 to 2.40 Å, 8 O at 2.21 to 2.83 Å and 1 Y at 2.39 Å. Those two atoms are 2.39 Å apart. Its largest moments, in μB, are 0.66 on O and 0.28 on O."}}, {"method": "HSE06", "charge": -2, "stable_for_fermi_levels_eV": [1.61, 5.69], "net_spin_μB": 0, "structure": "One Y lies on a 7-fold site of Hf, with 7 O at 2.19 to 2.42 Å and 1 F at 2.43 Å. One F lies between the sites, with 2 Hf at 2.18 to 2.26 Å, 7 O at 2.32 to 2.78 Å and 1 Y at 2.43 Å. Those two atoms are 2.43 Å apart.", "energy_eV": {"HSE06": 11070.381}, "of_which_Kumagai_Oba_correction_eV": 0.37, "nearest_atoms": ["Y 1.10 0.16 -0.49", "F -1.10 -0.16 0.49", "Hf -2.04 -0.19 2.46", "O 0.13 2.01 0.18", "O 0.39 0.94 -2.46", "O -0.29 -1.41 -1.29", "O 1.90 -1.33 0.98", "Hf -1.60 -2.29 -0.06", "O -1.03 -1.94 2.02", "O 2.82 1.39 -1.55", "O 2.42 -1.36 -1.76", "O -2.84 1.35 1.14", "O 2.40 1.32 1.19", "O -3.30 -1.25 0.90", "O -0.34 0.90 2.80", "O -2.31 1.36 -1.49", "Hf -3.87 0.26 -0.50"], "next_state_found": {"method": "HSE06", "higher_by_eV": {"HSE06": 0.23}, "net_spin_μB": 0, "structure": "One Y lies on a 7-fold site of Hf, with 7 O at 2.16 to 2.37 Å and 1 F at 2.37 Å. One F lies between the sites, with 2 Hf at 2.11 to 2.43 Å, 6 O at 2.29 to 2.62 Å and 1 Y at 2.37 Å. Those two atoms are 2.37 Å apart."}}], "search": {"charges_tried": [-4, -3, -2, -1, 0, 1, 2], "r2SCAN_relaxations_in_the_small_cell": 471, "r2SCAN_relaxations_in_the_main_cell": 54, "HSE06_relaxations": 47}, "host_crystal": {"lattice": "relaxed in r²SCAN", "primitive_cell_Å": ["5.1140 0.0000 -0.0063", "0.0000 5.1815 0.0000", "-0.8642 0.0000 5.2243"], "atoms_Å": ["Hf 0.8923 0.2168 1.5230", "Hf 3.3574 4.9648 3.6950", "Hf 3.7896 2.8075 1.0828", "Hf 0.4602 2.3740 4.1351", "O -0.1845 3.8465 2.7241", "O 4.4343 1.3350 2.4938", "O 4.0022 1.2557 5.1060", "O 0.2476 3.9258 0.1120", "O 1.6318 0.8613 3.4243", "O 2.6180 4.3202 1.7937", "O 2.1859 3.4521 4.4058", "O 2.0639 1.7294 0.8121"], "static_permittivity_in_r2SCAN_xx_yy_zz": [19.8, 18.3, 15.0], "supercells": {"small": {"atoms": 96, "nearest_image_Å": 10.6}, "main": {"atoms": 144, "nearest_image_Å": 12.4, "matrix": [[-1, 2, -1], [1, 2, 1], [2, -1, -1]], "k_point": [0.23, -0.23, -0.208]}, "large": {"atoms": 288, "nearest_image_Å": 15.9}}}, "notes_on_the_results": {"notes_with_values_in_HSE06_unless_they_name_another_method": ["Y_Hf–F_i(+1) is metastable: in r²SCAN the same atoms are 1.83 eV lower as another defect, which isn't counted and wasn't itself searched. There: One O lies between the sites, with 1 O at 1.40 Å, 2 Hf at 2.17 to 2.62 Å and 1 Y at 2.65 Å. One Y lies on a 7-fold site of Hf, with 7 O at 2.17 to 2.65 Å and 1 F at 2.25 Å. One F lies on a 3-fold site of O, with 2 Hf at 2.14 to 2.23 Å, 1 Y at 2.25 Å and 4 O at 2.46 to 2.73 Å. Its largest moments, in μB, are 0.46 on O, 0.20 on O, 0.16 on O and 0.14 on O.", "Y_Hf–F_i(+1) was, in r²SCAN, 1.59 eV lower with its parts further apart, which isn't counted.", "Y_Hf–F_i(+1) was, in HSE06, 1.11 eV lower with its parts further apart, which isn't counted.", "Y_Hf–F_i(+1) has more of the host's atoms off their sites than at -2, so its further carriers may be held by the rearranged host as much as by the defect.", "Y_Hf–F_i(+1) wasn't searched in full, and its shape wasn't carried to further charges.", "Y_Hf–F_i(0) is metastable: in r²SCAN the same atoms are 1.36 eV lower as another defect, which isn't counted and wasn't itself searched. There: One O lies between the sites, with 1 O at 1.48 Å, 2 Hf at 2.16 to 2.21 Å and 1 Y at 2.67 Å. One Y lies on a 7-fold site of Hf, with 7 O at 2.16 to 2.67 Å and 1 F at 2.26 Å. One F lies 0.66 Å from a 3-fold site of O, with 2 Hf at 2.16 to 2.18 Å, 1 Y at 2.26 Å and 6 O at 2.34 to 2.76 Å.", "Y_Hf–F_i(0) has more of the host's atoms off their sites than at -2, so its further carriers may be held by the rearranged host as much as by the defect.", "Y_Hf–F_i(-1) has more of the host's atoms off their sites than at -2, so its further carriers may be held by the rearranged host as much as by the defect.", "In r²SCAN, at some Fermi levels, the atoms of Y_Hf–F_i are lower as another defect of charge +2, which isn't counted. There: One O lies between the sites, with 2 O at 1.44 to 1.48 Å, 2 Hf at 2.27 to 2.73 Å and 1 Y at 3.06 Å. One F lies on a 3-fold site of O, with 2 Hf at 2.12 to 2.25 Å, 1 Y at 2.23 Å and 4 O at 2.39 to 2.70 Å. One Y lies on a 7-fold site of Hf, with 7 O at 2.15 to 3.06 Å and 1 F at 2.23 Å.", "Y_Hf–F_i(+2) has a state in which atoms of the host have joined or left their sites to take the further holes, which isn't counted. It would lie under the less positive charges for a Fermi level below 0.98 eV.", "Y_Hf(+1) has a state in which atoms of the host have joined or left their sites to take the further holes, which isn't counted. It would lie under the less positive charges for a Fermi level below 0.79 eV. The state that is given lies 0.87 eV above it.", "Y_Hf(+2) has a state in which atoms of the host have joined or left their sites to take the further holes, which isn't counted. It would lie under the less positive charges for a Fermi level below 0.56 eV.", "F_i(+1) is metastable: in r²SCAN the same atoms are 1.47 eV lower as another defect, which isn't counted and wasn't itself searched. There: One F lies on a 3-fold site of O, with 3 Hf at 2.15 to 2.26 Å and 5 O at 2.34 to 2.71 Å. One O lies 0.82 Å from a 3-fold site of O, with 1 O at 1.47 Å and 3 Hf at 2.15 to 2.41 Å. Those two atoms are 2.34 Å apart.", "F_i(+1) is metastable: in HSE06 the same atoms are 0.35 eV lower as another defect, which isn't counted and wasn't itself searched. There: One O lies between the sites, with 3 O at 2.05 to 2.28 Å, 3 Hf at 2.27 to 2.74 Å and 1 F at 2.35 Å. One F lies on a 3-fold site of O, with 3 Hf at 2.17 to 2.25 Å and 5 O at 2.35 to 2.66 Å. Those two atoms are 2.35 Å apart. Its largest moments, in μB, are 1.19 on O, 0.42 on O, 0.28 on O and 0.12 on O.", "F_i(0) has more of the host's atoms off their sites than at -1, so its further carriers may be held by the rearranged host as much as by the defect.", "In r²SCAN, at some Fermi levels, the atoms of F_i are lower as another defect of charge +2, which isn't counted. There: One O lies between the sites, with 1 O at 1.40 Å and 3 Hf at 2.16 to 2.76 Å. One F lies on a 3-fold site of O, with 3 Hf at 2.16 to 2.29 Å and 6 O at 2.48 to 2.76 Å. Those two atoms are 4.08 Å apart. Its largest moments, in μB, are 0.46 on O, 0.24 on O, 0.13 on O and 0.12 on O.", "In HSE06 the host traps a hole by itself, 0.10 eV from the band's edge, so a further one that a defect holds no more than 0.05 eV deeper isn't counted."]}, "run_times": ["search of many r²SCAN relaxations, four at a time, in the small cell, 10 runs (96 to 97 atoms): 1,980 to 7,443 s each on 16 vCPUs (AMD EPYC, Intel Xeon).", "r²SCAN relaxation, in the main cell, 55 runs: 79 to 1,494 s each on 8 vCPUs (AMD EPYC, Intel Xeon).", "HSE06 band edges, in the primitive cell (12 atoms): 17 s on 32 vCPUs (AMD EPYC).", "r²SCAN band edges, in the primitive cell, 2 runs (12 atoms): 8 to 42 s each on 32 vCPUs (AMD EPYC).", "HSE06 relaxation, in the main cell, 48 runs: 7 to 36 s each on one H100.", "HSE06 relaxation, in the main cell, which ended unfinished: 45 s on one H100.", "r²SCAN relaxation, in the large cell: 94 s on 32 vCPUs (AMD EPYC).", "r²SCAN relaxation, in the large cell, 5 runs: 7 to 15 s each on one H100.", "PBE0 relaxation, in the main cell, 6 runs: 6 to 12 s each on one H100.", "PBE0 band edges, in the primitive cell (12 atoms): 15 s on 32 vCPUs (AMD EPYC)."]}